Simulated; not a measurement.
{"formula": "V3Se4S2", "space_group": "P-6m2", "property": "altermagnetism and spin splitting", "method": {"name": "r²SCAN+rVV10", "program": "dft", "known_error": "Its classing of a given order agreed with a second analysis for all 137 antiferromagnets in our tests, so it is as sure as the calculated order and structure."}, "notes": ["The remaining notes are on the crystal's structure and ground state.", "r²SCAN+rVV10 can give a metal moments that are too large, or that the real one lacks, and can choose the wrong order."], "caution": "The crystal's structure or ground state is in some doubt; see the notes after the results.", "structure": {"cell": {"a": 3.28, "c": 19.421}, "sites": [["V", "1a", 0, 0, 0], ["V", "2h", "1/3", "2/3", 0.3202], ["Se", "2g", 0, 0, 0.2381], ["Se", "2g", 0, 0, 0.4024], ["S", "2h", "1/3", "2/3", 0.075]], "relaxed_in": "r²SCAN+rVV10", "starting_structure": "a calculated one from the Alexandria database"}, "values": {"is_altermagnet": false, "largest_spin_moment_within_a_sphere_μB": 1.01}, "ground_state": {"method": "r²SCAN+rVV10", "program": "dft", "energy_above_hull_meV_per_atom": 47, "magnetic_order": "antiferromagnetic", "kind_of_order_is_decided_in_this_method": false}, "notes_on_the_results": {"notes": ["In the calculated order, spins are parallel out to 5.68 Å, and opposed in all of the V1–V2 pairs at 6.50 Å and in none of the V1–V1 pairs at 6.56 Å. An element's sites are numbered as they come in the structure. The real crystal's pattern can be another.", "It isn't an altermagnet, since a translation takes one spin's atoms to the other's, which makes the two spins' bands the same at every k-point. None of the orders that were searched is one.", "The remaining notes are on the crystal's structure and ground state.", "The magnetic order is undecided, since the lowest states are too close to rank with confidence.", "The V ions lie on a symmetry axis and, by a rough count from the net moment, may have their d level partly filled, and no run started from a Jahn–Teller distortion that alternates from ion to ion. So r²SCAN+rVV10 could have missed a gap that needs such a distortion, or an order of the orbitals or charges.", "The ground state's bands, in r²SCAN+rVV10, touch or overlap only slightly, and that functional can close a real gap."]}}